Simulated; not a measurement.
{"formula": "Ag6Au2Sb", "space_group": "Immm", "property": "optical response and colour of a metal", "method": {"name": "r²SCAN", "program": "dft", "known_error": "In our tests on 21 metals, its reflectance near 633 nm missed the measured one by 4 percentage points in the median, but by 19 to 28 in copper, TiN and AuAl₂, and in an earlier test by 38 in VN."}, "notes": ["The spectrum is that of independent particles, without local fields or spin–orbit coupling. The free electrons' damping isn't calculated, but taken as 0.1 eV. The transitions between bands are smeared by 0.1 eV, and their lifetimes, which would smooth peaks and dips, are left out.", "A reflectance is a flat surface's at normal incidence, and the colour is that of its mirror reflection in daylight. They and ε are means over polarisations. The film is free-standing and has that mean ε, and the sunlight is AM1.5G. The sphere is far smaller than the wavelength, and a value for a range is a mean over photon energy.", "r²SCAN puts the filled d bands of Ag and Au too high, so any transitions from them begin too low, in a true metal by some tenths of an eV.", "The lowest plasmon is taken as the first energy at which ε₁ rises through zero with an ε₂ under 2, or under 5 if that zero is sharp."], "values": {"unscreened_plasma_energy_of_free_electrons_eV": 5.75, "least_unscreened_plasma_energy_over_polarisations_eV": 5.07, "polarisation_of_plasmon_and_onset": "along a", "lowest_plasmon_eV": null, "interband_onset_eV": null, "reflectance_percent": {"450 nm": 66, "550 nm": 72, "633 nm": 77, "650 nm": 78}, "permittivity_at_633_nm": {"ε1": -18, "ε2": 14}, "interband_ε2": {"0.5 eV": 81, "0.75 eV": 61, "1 eV": 48, "1.25 eV": 38, "1.5 eV": 32, "2 eV": 13, "3 eV": 6.4, "5 eV": 4.4}, "plasmonic_quality_−ε1/ε2_at_633_nm": 1.3, "colour_CIELAB": {"L*": 88, "a*": 2, "b*": 6, "C*": 6}, "sunlight_absorbed_by_an_opaque_piece_percent": 26, "daylight_through_a_10_nm_film_percent": 30, "width_of_hyperbolic_range_eV": 0.0, "absorption_of_a_small_sphere_in_water_um2_per_um3": {"400 to 700 nm": 20, "700 to 1350 nm": 2.8}, "mean_interband_ε2_from_800_to_2500_nm": 51}, "structure": {"cell": {"a": 3.024, "b": 8.77, "c": 12.429}, "sites": [["Ag", "4g", 0, 0.3372, 0], ["Ag", "8l", 0, 0.3305, 0.3277], ["Au", "4i", 0, 0, 0.3366], ["Sb", "2a", 0, 0, 0]], "relaxed_in": "r²SCAN", "starting_structure": "a calculated one from the Alexandria database"}, "ground_state": {"method": "r²SCAN", "program": "dft", "energy_above_hull_meV_per_atom": 62, "magnetic_order": "none"}, "notes_on_the_results": {"notes": ["The free electrons' plasma energy is 5.75 eV (6.9 along a, 5.1 along b and 5.1 along c). The plasmon is given for light polarised along a, where the crystal conducts best. That polarisation's ε₁ first rises through zero at 7.57 eV, but with an ε₂ of 2.3 that is too damped to count as a plasmon. With such a loss a zero counts only if its width is under a fifth of its energy, and this one's width is 4.38 eV. That polarisation has no plasmon up to 22 eV.", "For light polarised along a, the ε₂ of the transitions between bands is already over 1 at 0.3 eV, the lowest energy that is looked at, so no onset is given.", "At 633 nm, by axis, ε is −22 + 11i along a, −14 + 15i along b and −19 + 16i along c. Depending on the polarisation, it reflects 83% along a, 72% along b and 76% along c, a contrast of 11 points.", "The absorption of a small sphere of it in water has no strong, clear peak between 0.5 and 5 eV, but rises to 95 μm² per μm³ by 5 eV. The sphere's plasmon needs ε₁ near −3.5 and a small ε₂.", "From 7.58 eV to 8 eV, the highest that is looked at, ε₁ is negative for one polarisation and positive for another. But to count as hyperbolic it has to be larger in size than ε₂ in both, and no such range is 0.05 eV wide. Within that stretch it comes nearest at 7.65 eV, where ε is 0.09 + 2.3i along a, −0.11 + 2.9i along b and −0.05 + 2.7i along c."]}, "run_times": {"this_property": ["r²SCAN single point with independent-particle optics (9 atoms, 375 k-points, 134 bands, k·p interpolation between the k-points): 1.8 min on 4 vCPUs (AMD EPYC)."]}}